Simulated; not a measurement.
{"formula": "Na2LiInI6", "space_group": "R3", "property": "orbital make-up of the electronic states", "method": {"name": "r²SCAN+rVV10, with Löwdin's projections of the states", "program": "our DFT code", "known_error": "In our tests on 61 crystals, our DFT code and VASP agreed within 0.05 eV on a centre and 1 point on a share nine times in ten, but another choice of orbitals often changes a share by 10 to 60% of itself, and typically moves a centre by 0.1 eV, or by 0.3 for an early metal's d and 0.7 for a metal's p."}, "notes": ["Our DFT code projects the states on free atoms' orbitals, made orthogonal by Löwdin's method, and our own script averages over energy, so counts and shares are approximate.", "A shell's centre is the mean energy of the middle 80% of its filled states, over all its element's atoms, and its marks are the means around their 10% and 90% points. Its count includes its share of the bonds, so a formally empty shell has one too.", "Energies are from the valence-band top, and states are counted down to −17 eV. A shell may have gaps between its marks, so its centre is a mean and needn't be a level. Weight in a distant band can pull a mark far out, and the centre too.", "The shares of the highest filled and the lowest empty state are means over any states that are degenerate with them. Those within 0.3 eV can differ, since a flatter band nearby can outweigh that state.", "The rest of the states lies in shells that aren't named, such as most elements' outer s, or in no orbital, as between the atoms. Most metals' empty p shells aren't projected on, so their neighbours' counts and shares take in part of that weight.", "These states are calculated without spin–orbit coupling, which would split I 5p and In 5p.", "The remaining notes are on the crystal's structure and ground state.", "The gap of a halide in r²SCAN+rVV10 is typically 25 to 35% too narrow, by our tests.", "With spin–orbit coupling a gap in r²SCAN+rVV10 is usually too narrow, so it needn't be nearer the real one than the gap without."], "values": {"filled_shells": {"In 5s": {"electrons_per_atom": 1.0, "centre_eV": -5.13, "lower_mark_eV": -10.6, "upper_mark_eV": -4.6}, "In 5p": {"electrons_per_atom": 1.7, "centre_eV": null, "lower_mark_eV": null, "upper_mark_eV": -1.7}, "I 5p": {"electrons_per_atom": 5.4, "centre_eV": -1.11, "lower_mark_eV": -2.6, "upper_mark_eV": -0.2}}, "shares_within_0.3_eV_of_the_valence_band_top_percent": {"I 5p": 99, "the rest": 1}, "shares_within_0.3_eV_of_the_conduction_band_bottom_percent": {"I 5p": 50, "In 5s": 43, "the rest": 7}, "shares_of_the_highest_filled_state_percent": {"I 5p": 99, "the rest": 1}, "shares_of_the_lowest_empty_state_percent": {"I 5p": 44, "In 5s": 41, "the rest": 14}}, "structure": {"cell": {"a": 7.503, "c": 21.883}, "sites": [["Na", "3a", 0, 0, 0], ["Na", "3a", 0, 0, 0.5004], ["Li", "3a", 0, 0, 0.6672], ["In", "3a", 0, 0, 0.3264], ["I", "9b", 0.0119, 0.3459, 0.9173], ["I", "9b", 0.007, 0.648, 0.0736]], "relaxed_in": "r²SCAN+rVV10", "starting_structure": "a calculated one from the Alexandria database"}, "ground_state": {"method": "r²SCAN+rVV10", "program": "our DFT code", "energy_above_hull_meV_per_atom": 19, "magnetic_order": "none"}, "notes_on_the_results": {"notes": ["Part of In 5p lies far down, among the s bands, which pull its lower mark down to −11.4 eV, and can pull its centre too, which comes out at −4.83 eV, so neither is given as a value."]}, "run_times": {"this_property": ["Our DFT code, r²SCAN+rVV10 single point with density of states (10 atoms, 4×4×4 k-mesh, 9×9×9 k-mesh for the density of states): 63 s on 16 vCPUs (Intel Xeon)."]}}